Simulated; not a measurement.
{"formula": "HfZr2Ni9", "space_group": "P4/mmm", "property": "electric field gradients and quadrupole couplings", "method": {"name": "r²SCAN", "program": "dft", "known_error": "In our tests on 74 crystals, 83 quadrupole couplings of various elements lay typically 10% from the measured ones, and within 25% four times in five, though small ones can be far off."}, "notes": ["Spin–orbit coupling is left out, which can move the gradients at and beside Hf. In our tests it moved some heavy elements' by next to nothing, and Bi's in Bi₂Se₃ by over half."], "caution": "Some of these results are doubtful; see the notes after them.", "values": {"sites": null}, "structure": {"cell": {"a": 3.708, "c": 11.138}, "sites": [["Hf", "1a", 0, 0, 0], ["Zr", "2g", 0, 0, 0.3328], ["Ni", "1c", 0.5, 0.5, 0], ["Ni", "2e", 0, 0.5, 0.5], ["Ni", "2h", 0.5, 0.5, 0.3327], ["Ni", "4i", 0, 0.5, 0.1656]], "relaxed_in": "r²SCAN", "starting_structure": "a calculated one from the Alexandria database"}, "ground_state": {"method": "r²SCAN", "program": "dft", "energy_above_hull_meV_per_atom": 44, "magnetic_order": "none"}, "notes_on_the_results": {"notes": ["The gradients are for atoms at rest. Vzz is the tensor's principal value of largest size, in 10²¹ V/m², and η its asymmetry. C_Q is the size of eQVzz/h, for ¹⁷⁷Hf, which has spin 7/2 and Q = +3370 mb (Stone, IAEA, INDC(NDS)-0833, 2021). A site's number counts its element's sites in the structure's order. None is given as a value, since a gradient at Hf didn't settle.", "The gradient at Hf didn't settle, since its Vzz of about +0.42 changes by 0.26 on a coarser mesh of k-points.", "Vzz at other sites: Zr under 0.005 in size, Ni1 −3.19, Ni2 −3.59, Ni3 −3.63, Ni4 −3.45. Vzz at Zr is unsure, since it changes much with the k-points.", "At another element's site that isn't called unsure, a coarser mesh of k-points may change the gradient by up to a quarter, or by 0.04 × 10²¹ V/m² where it is small.", "The remaining notes are on the crystal's structure and ground state.", "Spin–orbit coupling takes the ground state's density of states at the Fermi level from 0.25 to 0.11 per eV per atom."]}, "run_times": {"this_property": ["r²SCAN single point with electric field gradients (12 atoms, 1,152 k-points): 31 s on 16 vCPUs (Intel Xeon).", "r²SCAN single point with electric field gradients (12 atoms, 588 k-points): 94 s on 4 vCPUs (Intel Xeon).", "Together these used 15 vCPU-minutes."]}}